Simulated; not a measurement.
{"formula": "Bi3O5", "space_group": "P-1", "property": "dielectric response", "method": {"name": "r²SCAN perturbation theory, at 0 K", "program": "dft", "known_error": "In our tests of r²SCAN on salts of Pb or Bi, without spin–orbit coupling, no electronic permittivity under 10 was compared with a measurement."}, "notes": ["The indices and the reflectance, at normal incidence, hold well below the gap and above the vibrations, and the polarisability is by Clausius and Mossotti's relation. A single permittivity is a mean over directions, and the single index and the reflectance follow from the mean electronic permittivity. The principal indices are listed lowest first, and the birefringence is their spread.", "Tensors have x along a and y in the plane of a and b, and a Born tensor is that of the atom at its site's listed position, with a row for each direction of the field. An element's sites are numbered in the structure's order.", "The listed frequencies are harmonic, at Γ and transverse, with each degenerate set given once, and a negative one is imaginary. Stability away from Γ wasn't calculated.", "The remaining notes are on the crystal's structure and ground state.", "The gap in r²SCAN is typically 20 to 30% too narrow, by our tests."], "structure": {"cell": {"a": 5.748, "b": 6.689, "c": 8.087, "alpha": 69.87, "beta": 89.49, "gamma": 67.78}, "sites": [["Bi", "1a", 0, 0, 0], ["Bi", "1b", 0, 0, 0.5], ["Bi", "2i", 0.2915, 0.4031, 0.1604], ["Bi", "2i", 0.3288, 0.3581, 0.6457], ["O", "2i", 0.0712, 0.3017, 0.9735], ["O", "2i", 0.096, 0.3402, 0.3839], ["O", "2i", 0.1451, -0.0024, 0.768], ["O", "2i", 0.3573, 0.7228, 0.1444], ["O", "2i", 0.3922, 0.6845, 0.5502]], "relaxed_in": "r²SCAN", "starting_structure": "a calculated one from the Alexandria database"}, "values": {"static_permittivity": null, "electronic_permittivity": 5.96, "ionic_permittivity": null, "refractive_index": 2.44, "principal_refractive_indices": [2.333, 2.386, 2.597], "birefringence": 0.264, "reflectance_below_the_gap": 0.175, "electronic_polarisability_Å3_per_formula_unit": 19.9, "static_permittivity_tensor": null, "electronic_permittivity_tensor": [[5.88, 0.21, 0.36], [0.21, 5.63, 0.41], [0.36, 0.41, 6.37]], "born_charges_e": [{"site": "Bi1", "mean": 5.16, "tensor": [[3.79, -0.22, -0.51], [-0.51, 6.17, -0.81], [-0.9, -0.76, 5.52]]}, {"site": "Bi2", "mean": 5.01, "tensor": [[3.65, 0.06, 0.81], [-0.02, 6.37, -0.06], [0.89, -0.17, 4.99]]}, {"site": "Bi3", "mean": 3.88, "tensor": [[4.22, 0.45, 0.39], [0.37, 3.39, 0.34], [0.5, 0.5, 4.03]]}, {"site": "Bi4", "mean": 4.36, "tensor": [[5.69, 0.16, 0.27], [0.33, 3.14, 0.4], [0.06, 0.32, 4.25]]}, {"site": "O1", "mean": -2.63, "tensor": [[-2.55, -0.56, -0.48], [-0.57, -2.99, -0.11], [-0.83, -0.09, -2.34]]}, {"site": "O2", "mean": -2.78, "tensor": [[-3.28, 0.06, 0.41], [-0.26, -2.2, 0.19], [0.81, -0.14, -2.85]]}, {"site": "O3", "mean": -2.49, "tensor": [[-1.75, -0.23, 0.05], [-0.14, -2.1, -0.73], [0.28, -0.69, -3.61]]}, {"site": "O4", "mean": -2.67, "tensor": [[-2.99, -0.4, -1.13], [-0.17, -2.47, 0.29], [-1.37, 0.31, -2.56]]}, {"site": "O5", "mean": -2.76, "tensor": [[-3.06, 0.61, 0.34], [0.7, -3.04, 0.06], [0.55, 0.25, -2.17]]}], "infrared_active_frequencies_cm-1": [-23, 41, 48, 61, 67, 83, 114, 131, 138, 152, 176, 180, 202, 231, 256, 269, 278, 318, 382, 419, 453, 496, 514, 530], "permittivity_that_each_adds": null, "other_optical_frequencies_cm-1": [67, 75, 88, 99, 115, 120, 134, 158, 204, 247, 265, 284, 298, 343, 381, 392, 449, 491, 534, 564, 598], "highest_polar_longitudinal_frequency_cm-1": 594}, "ground_state": {"method": "r²SCAN", "program": "dft", "energy_above_hull_meV_per_atom": 64, "magnetic_order": "none"}, "notes_on_the_results": {"notes": ["The static permittivity is too unsure to count as a result. A vibration at Γ is imaginary, at 23i cm⁻¹, so in r²SCAN the crystal would distort, unless zero-point motion or heat holds it. The ions' response holds only at a minimum. Moving the atoms along the vibration at 23i cm⁻¹ would lower the space group to P1. From the electrons and the real vibrations alone, the static permittivity would be principal values of 19.5, 31.5 and 49.9, with a mean of 33.6. That leaves out a polar vibration that came out imaginary or at zero, so a real crystal's value may be far higher for a field along that vibration's dipole.", "The lowest optical vibration's kinetic energy is 57% Bi and 43% O, and the highest one's 99% O.", "By site, the lowest vibration's kinetic energy is 26% Bi4, 24% Bi1, 24% O3 and 10% O2.", "The structure's symmetry forbids piezoelectricity."]}, "run_times": {"this_property": ["r²SCAN DFPT Γ-point phonons, permittivity and Born charges with their ground state (16 atoms, 60 k-points, further k-points of its own for the field's response): 66 s on 16 vCPUs (AMD EPYC).", "r²SCAN DFPT Γ-point phonons with their ground state (16 atoms, 240 k-points): 2.1 min on 16 vCPUs (AMD EPYC).", "Together these used 52 vCPU-minutes."]}}